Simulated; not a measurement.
{"formula": "YAgCr2O8", "space_group": "I-4", "property": "electronic permittivity and Born charges", "method": {"name": "HSE06 perturbation theory, with the ions held, on the structure from r²SCAN", "program": "dft", "known_error": "In our tests of HSE06 on 19 crystals without moments, the electronic permittivity was typically 2% from the measured one, and at worst 35% too low."}, "notes": ["The indices and the reflectance, at normal incidence, hold well below the gap and above the vibrations, and the polarisability is by Clausius and Mossotti's relation. A single permittivity is a mean over directions, and the single index and the reflectance follow from the mean electronic permittivity. The principal indices are listed lowest first, and the birefringence is their spread.", "Tensors have x along a and y in the plane of a and b, and a Born tensor is that of the atom at its site's listed position, with a row for each direction of the field. An element's sites are numbered in the structure's order.", "The structure's stability wasn't tested in HSE06.", "The remaining notes are on the crystal's structure and ground state.", "The gap in r²SCAN is typically 20 to 30% too narrow, by our tests."], "caution": "Some of these results are doubtful; see the notes after them.", "values": {"electronic_permittivity": 4.9, "refractive_index": 2.21, "principal_refractive_indices": [2.168, 2.235, 2.235], "birefringence": 0.067, "reflectance_below_the_gap": 0.143, "electronic_polarisability_Å3_per_formula_unit": 19.4, "electronic_permittivity_tensor": [[5.0, 0, 0], [0, 5.0, 0], [0, 0, 4.7]], "born_charges_e": [{"site": "Ag", "mean": 1.31, "tensor": [[1.38, 0.04, 0], [-0.04, 1.38, 0], [0, 0, 1.15]]}, {"site": "Y", "mean": 4.91, "tensor": [[5.03, 0.17, 0], [-0.17, 5.03, 0], [0, 0, 4.66]]}, {"site": "Cr1", "mean": 4.05, "tensor": [[3.84, -0.08, 0], [0.08, 3.84, 0], [0, 0, 4.47]]}, {"site": "Cr2", "mean": 4.16, "tensor": [[4.48, -0.29, 0], [0.29, 4.48, 0], [0, 0, 3.52]]}, {"site": "O1", "mean": -1.82, "tensor": [[-1.08, -0.74, 0.66], [-0.64, -2.29, 1.34], [0.47, 1.33, -2.1]]}, {"site": "O2", "mean": -1.78, "tensor": [[-1.52, -1.06, -0.5], [-1.24, -2.47, -0.68], [-0.55, -0.83, -1.35]]}]}, "structure": {"cell": {"a": 5.024, "c": 11.407}, "sites": [["Ag", "2a", 0, 0, 0], ["Y", "2c", 0, 0.5, 0.25], ["Cr", "2b", 0, 0, 0.5], ["Cr", "2d", 0, 0.5, 0.75], ["O", "8g", 0.12, 0.2427, 0.4178], ["O", "8g", 0.1363, 0.7453, 0.8254]], "relaxed_in": "r²SCAN", "starting_structure": "a calculated one, made by putting other elements into a structure from the Materials Project or the Crystallography Open Database and relaxing it with the learned potential PET-OMat"}, "ground_state": {"method": "r²SCAN", "program": "dft", "energy_above_hull_meV_per_atom": 7, "magnetic_order": "none"}, "notes_on_the_results": {"notes": ["Where the gap without exact exchange is narrow or closed, as it is here, HSE06's electronic permittivity can be far off."]}, "run_times": {"this_property": ["HSE06 single point (12 atoms, 32 k-points): 12 s on 16 vCPUs (AMD EPYC).", "HSE06 DFPT permittivity and Born charges with their ground state (12 atoms, 32 k-points, further k-points of its own for the field's response): 47 s on 16 vCPUs (AMD EPYC).", "Together these used 16 vCPU-minutes."]}}